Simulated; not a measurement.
{"formula": "NaCuRhF6", "space_group": "P4_2nm", "property": "a calculation that gave no result", "of": {"calculation": "magnetocrystalline anisotropy", "settings": {"functional": "r2SCAN", "self-consistent": false}}, "method": {"name": "magnetocrystalline anisotropy, for the crystal as relaxed in r²SCAN+U (U = 3 eV on Cu)", "program": "dft"}, "notes": ["The remaining notes are on the crystal's structure and ground state.", "In our tests on five chlorides and bromides, the gap in r²SCAN with a U was up to 1.5 eV too narrow. We have tested no fluoride, whose gap may be several eV too narrow.", "r²SCAN+U can choose the wrong magnetic order, or give one to a crystal that really has none.", "Where Cu is beyond divalent, the gap and the moments can be false: r²SCAN with a U gave both to LaCuO₃, whose films are paramagnetic metals (Wang et al., arXiv:2504.07369, 2025)."], "structure": {"cell": {"a": 4.756, "c": 9.65}, "sites": [["Na", "2a", 0, 0, 0], ["Cu", "2a", 0, 0, 0.3297], ["Rh", "2a", 0, 0, 0.6704], ["F", "4c", 0.1815, 0.1815, 0.5116], ["F", "4c", 0.2106, 0.2106, 0.8231], ["F", "4c", 0.2072, 0.2072, 0.1749]], "relaxed_in": "r²SCAN+U (U = 3 eV on Cu)", "starting_structure": "a calculated one from the Alexandria database"}, "ground_state": {"method": "r²SCAN+U", "program": "dft", "energy_above_hull_meV_per_atom": 23, "magnetic_order": "antiferromagnetic"}, "notes_on_the_results": {"notes": ["The anisotropy is not settled, since second variation couldn't be solved, and self-consistent runs alone aren't made for an order of so low a symmetry. The finest k-mesh has 32 points, with a smearing of 0.05 eV."]}, "run_times": {"this_calculation": ["r²SCAN single point with force-theorem magnetic anisotropy, stopped by an error (36 atoms, 45 k-points, spin-polarised): 1.9 min on 16 vCPUs (AMD EPYC).", "r²SCAN single point, 2 runs (36 atoms, spin-polarised): 93 s (32 k-points) and 2.1 min (45 k-points) on 16 vCPUs (Intel Xeon).", "pymatgen, Ewald sums of magnetic dipoles: 1 s on 4 vCPUs (AMD EPYC).", "Together these used 89 vCPU-minutes."]}}